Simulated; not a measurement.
{"formula": "LaBiS", "space_group": "I4/mmm", "property": "electric field gradients and quadrupole couplings", "method": {"name": "r²SCAN+rVV10", "program": "dft", "known_error": "In our tests on 74 crystals, 83 quadrupole couplings of various elements lay typically 10% from the measured ones, and within 25% four times in five, though small ones can be far off."}, "notes": ["The gradients are for atoms at rest. Vzz is the tensor's principal value of largest size. A coupling is the size of eQVzz/h, for the isotope's tabulated quadrupole moment Q (Stone, IAEA, INDC(NDS)-0833, 2021, and for Bi arXiv:2503.19488). The gradients are calculated with harder PAW data than usual, which can change the gradients at elements other than Bi by about a tenth.", "Spin–orbit coupling is left out, which can move the gradients at and beside Bi. In our tests it moved some heavy elements' by next to nothing, and Bi's in Bi₂Se₃ by over half."], "caution": "Some of these results are doubtful; see the notes after them.", "values": {"sites": {"La": {"Vzz_1e21_V_per_m2": -3.24, "asymmetry": 0.0, "isotope": "139La", "quadrupole_coupling_size_MHz": 16.1, "highest_NQR_line_MHz": 3.46}, "Bi": {"Vzz_1e21_V_per_m2": -88.5, "asymmetry": 0.18, "Vzz_axis": "along c", "isotope": "209Bi", "quadrupole_coupling_size_MHz": 903, "highest_NQR_line_MHz": 150}, "S": {"Vzz_1e21_V_per_m2": -3.47, "asymmetry": 0.0, "isotope": "33S", "quadrupole_coupling_size_MHz": 5.83, "highest_NQR_line_MHz": 2.91}}}, "structure": {"cell": {"a": 4.282, "c": 18.19}, "sites": [["La", "4e", 0, 0, 0.1566], ["Bi", "4c", 0, 0.5, 0], ["S", "4e", 0, 0, 0.314]], "relaxed_in": "r²SCAN+rVV10", "starting_structure": "a calculated one from the Alexandria database"}, "ground_state": {"method": "r²SCAN+rVV10", "program": "dft", "energy_above_hull_meV_per_atom": 9, "magnetic_order": "none"}, "notes_on_the_results": {"notes": ["By Löwdin's projections, Bi's p orbital along the axis of Vzz holds 1.40 electrons, and the two across it 0.98 each on average. These counts move charge from anions to cations, so they compare only between sites with like neighbours, and to about 0.03 electron. In our tests such counts followed large changes of a gradient, but not always those of about 10%.", "At La and S, a coarser mesh of k-points may change the gradient by up to a quarter, or by 0.04 × 10²¹ V/m² where it is small.", "The remaining notes are on the crystal's structure and ground state.", "The crystal lies 9 meV per atom above another structure of this formula, one built by analogy with a form of LaPS, in space group P4/nmm.", "Spin–orbit coupling takes the ground state's density of states at the Fermi level from 0.09 to 0.15 per eV per atom."]}, "run_times": {"this_property": ["r²SCAN+rVV10 single point with electric field gradients (6 atoms, 2,352 k-points, 800 eV cutoff): 24 s on 16 vCPUs (AMD EPYC).", "r²SCAN+rVV10 single point with electric field gradients (6 atoms, 1,125 k-points, 800 eV cutoff): 36 s on 4 vCPUs (AMD EPYC).", "r²SCAN+rVV10 single point (6 atoms, 512 k-points): 18 s on 4 vCPUs (AMD EPYC).", "Together these used 10 vCPU-minutes."]}}